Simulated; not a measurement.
{"formula": "LaCoCuP2", "space_group": "I-4m2", "property": "magnetic moments under pressure", "method": {"name": "r²SCAN, from cells of slightly less and more volume with the shape and atoms relaxed, at 0 K", "program": "dft", "known_error": "In our tests of r²SCAN on three strongly magnetic metals, the net moment's fall with pressure was within 12% of the measured one in two of them, but three times too small in YFe₂, and in 29 crystals whose d ln m/d ln V was 1 or more, another meta-GGA found no magnetic order in half, and typically differed by a factor of two in the rest."}, "notes": ["The remaining notes are on the crystal's structure and ground state.", "r²SCAN puts the magnetic metals Cr, Fe and Co too low in energy beside many of their compounds, so one that has been made can seem unstable, most of all where that element is among its competing phases.", "r²SCAN can give a metal moments that are too large, or that the real one lacks, and can choose the wrong order."], "structure": {"cell": {"a": 3.836, "c": 11.376}, "sites": [["La", "2a", 0, 0, 0], ["Co", "2c", 0, 0.5, 0.25], ["Cu", "2d", 0, 0.5, 0.75], ["P", "4e", 0, 0, 0.363]], "relaxed_in": "r²SCAN", "starting_structure": "a calculated one from the Alexandria database"}, "values": {"log_moment_slope_with_log_volume": 1.09, "hydrostatic_bulk_modulus_GPa": 102}, "ground_state": {"method": "r²SCAN", "program": "dft", "energy_above_hull_meV_per_atom": 75, "magnetic_order": "antiferromagnetic"}, "notes_on_the_results": {"notes": ["With 2% less and more volume (steps of 0.02 in ln V), and the shape and atoms relaxed, in the same magnetic order, the pressure changes by +2.12 and −1.98 GPa, which is a bulk modulus of 102 GPa. Each 1% of volume changes a by 0.24% and c by 0.53%.", "The integral of the spin density's size, which is 0.42 μB per atom, changes by −2.43% when squeezed and by +1.91% when stretched, so d ln m/d ln V is 1.09."]}, "run_times": {"this_property": ["r²SCAN relaxation in a fixed cell, 7 runs (10 atoms, 486 k-points, spin-polarised): from 19 s (1 step) to 40 s (3 steps) on 16 vCPUs (Intel Xeon), summing to 3.3 min."]}}